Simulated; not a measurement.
{"formula": "Tl3Co2Br8", "space_group": "P-1", "property": "magnetic ground state among collinear orders", "method": {"name": "r²SCAN+U+rVV10 (U = 2.3 eV on Co)", "program": "dft", "known_error": "On oxides and halides with a U in our tests, it told rightly whether a magnet has a net moment or is an antiferromagnet in 158 of 184, missed measured ordered moments by 0.3 μB on average, and gave an order to 10 of 11 that really have none. Its competing phases and elements may have used any of our builds. Put on one zero, their energies agreed within 0.13 meV per atom in nine of ten, but about one magnetic run in fifty ended in another state."}, "notes": ["The moments are spins alone, and a site's is that within a sphere whose radius is about 0.4 of its atom's shortest bond.", "A label such as Tl2 counts that element's sites, in the structure's order.", "The values with spin–orbit coupling rest on a further run, with no atom moved and the spins started along c. All the others leave it out.", "The polarisation is averaged over about 0.1 eV.", "Moments that are too large can reverse the polarisation's sign, as they do in iron.", "With a U, an order of the d orbitals can distort a crystal far more than it really does."], "caution": "Some of these results are doubtful; see the notes after them.", "structure": {"cell": {"a": 7.473, "b": 7.529, "c": 9.395, "alpha": 88.3, "beta": 67.79, "gamma": 60.59}, "sites": [["Tl", "1a", 0, 0, 0], ["Tl", "2i", 0.3375, 0.8807, 0.3906], ["Co", "2i", 0.2049, 0.3948, 0.2135], ["Br", "2i", 0.0024, 0.7609, 0.3009], ["Br", "2i", 0.04, 0.7406, 0.6969], ["Br", "2i", 0.3418, 0.3686, 0.936], ["Br", "2i", 0.49, 0.2137, 0.309]], "relaxed_in": "r²SCAN+U+rVV10 (U = 2.3 eV on Co)", "starting_structure": "a calculated one from the Alexandria database"}, "values": {"magnetic_order": "ferromagnetic", "kind_of_order_is_decided_in_this_method": false, "net_moment_μB_per_formula_unit": 5.03, "magnetisation_T": 0.14, "site_moments_μB": {"Tl2": -0.07, "Co": 2.53}, "spin_polarisation_at_fermi_level_percent": 51, "with_spin_orbit": {"sizes_of_spin_moments_μB": {"Co": 2.53}, "net_spin_moment_μB_per_formula_unit": 5.07}, "without_it_on_the_same_k_points": {"sizes_of_spin_moments_μB": {"Co": 2.53}, "net_spin_moment_μB_per_formula_unit": 5.04}, "list_of_orders_from_another_structure_or_filling": [{"order": "parallel spins", "energy_meV_per_magnetic_atom": 0}, {"order": "spins opposed in none of the Co–Co pairs at 4.88 Å, none at 5.66 Å and all at 5.81 Å", "energy_meV_per_magnetic_atom": 2.8}, {"order": "spins opposed in all of the Co–Co pairs at 4.88 Å, half at 5.66 Å and all at 5.81 Å", "energy_meV_per_magnetic_atom": 3.2}, {"order": "spins opposed in all of the Co–Co pairs at 4.88 Å, all at 5.66 Å and none at 5.81 Å", "energy_meV_per_magnetic_atom": 3.5}]}, "ground_state": {"method": "r²SCAN+U+rVV10", "program": "dft", "energy_above_hull_meV_per_atom": 98}, "notes_on_the_results": {"notes": ["By their coarse meshes of k-points, the list's energies can be several meV off.", "The runs in the list of orders had another structure, spin state or filling of the orbitals than the ground state, so their energies don't measure the coupling of its spins.", "The crystal's relaxation began in space group C2/m with 13 atoms in the primitive cell, and didn't keep that symmetry.", "The magnetic order is undecided, since the lowest states are too close to rank with confidence. One of them has opposed spins and no net moment, and the values are for another.", "This is the lowest state found from 13 collinear starts. The list's distances and energies, per Co, are from rougher runs with fewer k-points, on the structure to which parallel spins first relaxed. With the two compared states relaxed and with the full k-points, the best other state (spins opposed in all of the pairs at 4.88 Å, half at 5.66 Å and all at 5.81 Å) lies 0.3 meV per Co higher. The list leaves out further states, from +4.9 up.", "Parallel spins gain 35 meV per Co by a distortion that changes the crystal's symmetry, to which an opposed order led, and the comparison allows for that.", "The electrons with a U may settle in several states, and this is the lowest that a search found in this cell. The orbitals with a U have less symmetry than the starting structure, and the atoms were free to follow.", "The ground state's Fermi level lies about 0.3 eV below a gap of about 2.4 eV, with 1 hole between them for every 13 atoms. The minority spin has a gap of 2.69 eV, with the Fermi level within 0.05 eV of its lower edge.", "The crystal comes out as a metal with its U, which suits insulators: a U favours moments, and an order of charges or orbitals that would open a gap can be missed."]}}